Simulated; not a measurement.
{"formula": "Zr3GaCN", "space_group": "P-3m1", "property": "plasma frequency and Fermi velocity", "method": {"name": "r²SCAN", "program": "The DFT code and BoltzTraP2 26.3.1", "known_error": "In our tests on 28 metals, its plasma frequencies missed the measured ones by 13% in the median and were mostly too high, most of all in the magnets Fe and FeSn, at 1.7 and 2.6 times the measured."}, "notes": ["BoltzTraP2 interpolated the bands from 2688 irreducible k-points. The sums over the Fermi surface are at 300 K, without spin–orbit coupling. The plasma frequency is Drude's, unscreened. All electrons are taken to have one mean free path λ, which isn't calculated. Correlations that make electrons heavier are left out."], "structure": {"cell": {"a": 3.305, "c": 19.32}, "sites": [["Zr", "1a", 0, 0, 0], ["Zr", "1b", 0, 0, 0.5], ["Zr", "2d", "1/3", "2/3", 0.1328], ["Zr", "2d", "1/3", "2/3", 0.365], ["Ga", "2c", 0, 0, 0.247], ["C", "2d", "1/3", "2/3", 0.5735], ["N", "2d", "1/3", "2/3", 0.9327]], "relaxed_in": "r²SCAN", "starting_structure": "a calculated one from the Open Quantum Materials Database"}, "values": {"plasma_frequency_eV": 2.96, "rms_fermi_velocity_1e5_m_per_s": 3.78, "resistivity_times_mean_free_path_1e-16_ohm_m2": 22.8, "lowest_plasma_frequency_eV": 1.86, "highest_plasma_frequency_eV": 3.37, "resistivity_times_mean_free_path_along_best_axis_1e-16_ohm_m2": 17.7, "resistivity_times_mean_free_path_along_worst_axis_1e-16_ohm_m2": 55.1}, "ground_state": {"method": "r²SCAN", "program": "dft", "energy_above_hull_meV_per_atom": 74, "magnetic_order": "none"}, "notes_on_the_results": {"notes": ["The plasma frequency is 3.37 eV in the ab plane and 1.86 along c, with a root mean square of 2.96. On their own k-mesh, these sums have 0.36 states per eV and atom at the Fermi level.", "The resistivity times λ is 17.7 × 10⁻¹⁶ Ω m² in the ab plane and 55.1 along c, with a harmonic mean of 22.8."]}, "run_times": {"this_property": ["r²SCAN single point with band energies (12 atoms, 288 k-points, bands at 54 k-points): 18 s on 4 vCPUs (AMD EPYC).", "r²SCAN single point with band energies, 9 runs (12 atoms, 288 k-points): from 12 s (bands at 165 k-points) to 34 s (bands at 1,344 k-points) on 16 vCPUs (AMD EPYC), summing to 3.0 min.", "BoltzTraP2, band interpolation and Boltzmann transport, 5 runs (12 atoms, 6 bands): from 3 s (54 irreducible k-points) to 44 s (2,688 irreducible k-points) on 4 vCPUs (AMD EPYC), summing to 61 s.", "Together these used 52 vCPU-minutes."]}}